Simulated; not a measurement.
{"formula": "BaNi3(CO3)4", "space_group": "R32", "property": "band gap", "method": {"name": "HSE06, without phonons or spin–orbit coupling", "program": "dft", "known_error": "In our tests on 44 magnetic insulators of 3d metals, HSE06 missed the measured gap, mostly an edge of absorption, by 0.7 eV on average, and was usually too wide."}, "notes": ["Whether the gap is direct is judged in the zone of the magnetic cell, which is twice as large as the crystal's primitive cell and folds its bands.", "Excitations within a partly filled d shell can absorb light far below this gap.", "The remaining notes are on the crystal's structure and ground state.", "r²SCAN+U can choose the wrong magnetic order, or give one to a crystal that really has none."], "values": {"band_gap_eV": 4.9, "gap_type": "indirect", "least_direct_gap_eV": 4.95, "sizes_of_the_largest_moments_within_atomic_spheres_μB": {"Ni": 1.74}}, "structure": {"cell": {"a": 9.6, "c": 8.046}, "sites": [["Ba", "3a", 0, 0, 0], ["Ni", "9d", 0.5484, 0, 0], ["C", "3b", 0, 0, 0.5], ["C", "9e", 0.4496, 0, 0.5], ["O", "9e", 0.5863, 0, 0.5], ["O", "9e", 0.8652, 0, 0.5], ["O", "18f", 0.0115, 0.2146, 0.2013]], "relaxed_in": "r²SCAN+U (U = 2.4 eV on Ni)", "starting_structure": "a calculated one from the Alexandria database"}, "ground_state": {"method": "r²SCAN+U", "program": "dft", "energy_above_hull_meV_per_atom": 66, "band_gap_eV": 3.57, "magnetic_order": "antiferromagnetic"}, "run_times": {"this_property": ["HSE06 single point with band energies (40 atoms, 3×3×3 k-mesh, bands at 3 k-points, spin-polarised): 1.7 min on 32 vCPUs (AMD EPYC)."]}}